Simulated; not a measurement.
{"case": "H as an interstitial at the interface of PtSi(110) on Si(111)", "method": "The results below are calculated by density functional theory, and not measured. Each follows the name of its functional. The learned potential PET-MAD relaxed 331 starting structures. From its lowest, the roomiest holes and displacements of the best, r²SCAN in our DFT code (PAW, 500 eV, Gaussian smearing of 0.1 eV) relaxed 36 to 0.02 eV/Å on a shifted 3×2 k-mesh, and gave the listed sites' values on 6×4. The slab has a dipole correction. Its two ends are held, at the distance that PET-MAD's relaxation or else the clean cell gave, unless r²SCAN's stress across it was over 0.3 GPa and so reset that. HSE06, also in our DFT code, ran on the whole cell at r²SCAN's structures. Its value is its difference from r²SCAN on 3×2, added to r²SCAN's. Taking that on 2×1 instead moves the energies and shifts that are given by up to 0.06 eV. For 3 of HSE06's sites our DFT code warned that a state with a gap or unpaired electrons might lie lower, which wasn't pursued. Band edges are the bulk crystal's in the same functional, placed in the cell by the potential at its atoms. For the lower density, only each region's lowest site, and any undistorted rival of a distorted one, were relaxed again by r²SCAN in a wider cell, with spin where they had it and values on 3×3. The meshes leave a change of under about 0.03 eV between the densities unresolved. A site has spin only where a moment is given. Nothing has spin–orbit coupling.", "check_against_measurements": "This method failed its check against measurements: r²SCAN missed 14 segregation and partition energies at silicides and germanides by 0.46 eV (root mean square), against 0.28 eV for guessing zero, though nearly all of those rest on one study each and about half weren't at equilibrium. Its shifts at the lowest site missed 22 measured changes in the effective barrier, mostly at unknown densities of dopant, by 0.26 eV, against 0.29 eV for guessing no change, and had the right sign for only 11 of the 15 that were 0.1 eV or more. No measurement tested the segregation energy from the semiconductor's interior, which site is lowest, the barriers themselves, or any value in HSE06 or at the lower density.", "numerical_checks": "In 24 cases at contacts, r²SCAN single points in VASP came within 0.08 eV of our DFT code's for one segregation energy each and any shift, and a finer k-mesh moved those by up to 0.04 eV. A longer search found no lower site for that energy but for a form of Se in Si that only a dense sheet can take. A slab thinner by a fifth moved four dopants' energies at one contact by up to 0.07 eV from the semiconductor's interior and 0.13 eV from the metal's.", "limits": "This is one ordered interface at 0 K, with one dopant atom in each cell. It has no steps, dislocations, vacancies, clusters or second phases, which can dominate a real sample, and nothing tests whether so much of the dopant would dissolve.", "interface": "Calculated figures here are r²SCAN's, unless another method is named. PtSi (MnP type, space group Pnma, with a = 5.61, b = 3.61 and c = 5.95 Å before straining) is laid with its (110) face on Si(111), and its [0 0 1] direction along the semiconductor's [1 0 −1]. The semiconductor has r²SCAN's own lattice, and the contact is strained to fit it, by −2.9% along that direction and −0.1% across it. That leaves it under a mean compression of 2.8 GPa, which a relaxed film lacks. That stress raises a dopant's energy inside the contact by about 0.09 eV for each 5 Å³ that it adds, and does the opposite for one that shrinks the crystal. This orientation was picked because it fits a small cell, and needn't be the one in which a real film grows. Inside the contact, atoms have relaxed 0.09 Å (root mean square) off the strained crystal's sites. The Si ends in a plane of 6 Si. The next plane has 6 Si, and the one over it 5 Pt. At the interface, 3 Si and 1 Pt lie off the contact's own sites, and are counted with it. The bonds from the semiconductor to the contact, up to 1.2 times the sum of the covalent radii, are 6 Si–Si of 2.29 to 2.46 Å. The contact lacks 1 Pt, whose site 3.7 Å over the boundary is empty. The slab has 29 Å of the semiconductor under 16 Å of the contact. The contact's far face is held on the strained crystal's sites, and is bare. Hydrogen closes every bond of the semiconductor's far face. The learned potential PET-MAD searched over where each crystal ends and how the two lie, with single atoms of Pt and Si added or removed, and r²SCAN relaxed 10 of its lowest structures. The lowest of those was taken. Short anneals with that potential then found no lower arrangement of the same atoms, and in r²SCAN another is only 0.17 eV higher. The search may have missed a lower structure, and kept only abrupt ones, so any mixing or further reaction of the two crystals is left out. The structure wasn't compared with a measured one.", "definitions": "The segregation energy is that of the cell with H on the lowest site found at the interface, less that with it on the lowest found in one side's interior, both as an interstitial. It is negative where the dopant prefers the interface, which reaches from about 3.1 Å under the boundary to 3.6 Å over it. The boundary is the height at which Si, below, meets PtSi. The energies in sites count from that lowest site at the interface. Every cell is neutral and has one dopant, so in an interior too the dopants form a sheet. Its carriers can pass to the other side, 1 to 2 nm away, so that reference isn't a bulk crystal's at a set Fermi level. The shift is the doped cell's barrier for electrons less the clean cell's, from the electrostatic potential at the deep atoms of each side, so that it includes any band bending in the first 1 to 2 nm. The barrier for holes changes by as much the other way. A barrier lies between the Fermi level and a band edge of bulk Si, and is negative where the Fermi level is in that band. H was also tried in place of Pt or Si, with DFT only where the potential put that near the lowest. Sites that replace different atoms are compared at the chemical potentials that the crystals Si and PtSi set.", "warnings": ["Some of these results are doubtful; see the notes after them."], "dopant_density_in_1e14_per_cm2": 1.3, "segregation_energy_eV": {"from the interior of Si": {"r2SCAN": -1.41, "HSE06": -1.45}, "from the interior of PtSi": {"r2SCAN": -1.15, "HSE06": -1.22}}, "electron_barrier_shift_eV": {"r2SCAN": 0.12, "HSE06": 0.14}, "lowest_site_at_the_interface": {"relaxed_in": "r2SCAN", "place": "the interface", "sort": "as an interstitial", "height_over_the_boundary_A": 0.9, "neighbours": "2 Si at 1.63 to 1.86 Å"}, "partition_energy_eV": {"inside PtSi less inside Si": {"r2SCAN": -0.26, "HSE06": -0.23}}, "barriers_eV": {"r2SCAN": {"clean": {"for electrons": 0.39, "for holes": 0.38}, "doped": {"for electrons": 0.51, "for holes": 0.26}}, "HSE06": {"clean": {"for electrons": 0.56, "for holes": 0.59}, "doped": {"for electrons": 0.7, "for holes": 0.45}}}, "at_a_lower_density_in_r2SCAN": {"dopant_density_in_1e14_per_cm2": 0.65, "segregation_energy_eV": {"from the interior of Si": -1.59, "from the interior of PtSi": -1.35}, "electron_barrier_shift_eV": 0.08, "neighbours_at_the_interface": "2 Si at 1.63 to 1.77 Å"}, "over_all_sorts_of_site_in_r2SCAN": {"lowest_sort": {"at the interface": "in place of Pt", "inside Si": "as an interstitial", "inside PtSi": "in place of Si"}, "segregation_energy_eV": {"from the interior of Si": -1.54, "from the interior of PtSi": -0.86}, "electron_barrier_shift_eV": -0.01}, "sites": [{"relaxed_in": "r2SCAN", "place": "the interior of Si", "sort": "as an interstitial", "height_over_the_boundary_A": -14.1, "neighbours": "2 Si at 1.61 Å", "counts_as_the_interface": false, "energy_eV": {"r2SCAN": 1.43}, "raises_the_upper_ends_levels_against_the_lowers_by_eV": {"r2SCAN": 0.38}}, {"relaxed_in": "r2SCAN", "place": "the interior of Si", "sort": "as an interstitial", "height_over_the_boundary_A": -14.1, "neighbours": "2 Si at 1.61 Å", "counts_as_the_interface": false, "energy_eV": {"r2SCAN": 1.41, "HSE06": 1.45}, "raises_the_upper_ends_levels_against_the_lowers_by_eV": {"r2SCAN": 0.38}}, {"relaxed_in": "r2SCAN", "place": "the interface", "sort": "as an interstitial", "height_over_the_boundary_A": 0.7, "neighbours": "1 Si at 1.50 Å", "counts_as_the_interface": true, "energy_eV": {"r2SCAN": 0.24}, "electron_barrier_shift_eV": {"r2SCAN": 0.02}}, {"relaxed_in": "r2SCAN", "place": "the interface", "sort": "as an interstitial", "height_over_the_boundary_A": 0.8, "neighbours": "2 Si at 1.58 to 1.89 Å", "largest_move_of_another_atom_A": 0.6, "counts_as_the_interface": true, "energy_eV": {"r2SCAN": 0.24}, "electron_barrier_shift_eV": {"r2SCAN": -0.02}}, {"relaxed_in": "r2SCAN", "place": "the interface", "sort": "as an interstitial", "height_over_the_boundary_A": 0.9, "neighbours": "2 Si at 1.63 to 1.86 Å", "counts_as_the_interface": true, "energy_eV": {"r2SCAN": 0.0, "HSE06": 0.0}, "electron_barrier_shift_eV": {"r2SCAN": 0.12, "HSE06": 0.14}}, {"relaxed_in": "r2SCAN", "place": "the interface", "sort": "in place of Pt", "height_over_the_boundary_A": 0.9, "neighbours": "1 Si at 1.50 Å", "replaces_atom": 133, "moved_off_that_site_A": 1.9, "counts_as_the_interface": true, "energy_eV": {"r2SCAN": -0.13, "HSE06": -0.2}, "electron_barrier_shift_eV": {"r2SCAN": -0.01, "HSE06": -0.01}}, {"relaxed_in": "r2SCAN", "place": "the interface", "sort": "as an interstitial", "height_over_the_boundary_A": 1.4, "neighbours": "1 Pt at 1.72 Å and 1 Si at 1.75 Å", "counts_as_the_interface": true, "energy_eV": {"r2SCAN": 0.2}, "electron_barrier_shift_eV": {"r2SCAN": 0.04}}, {"relaxed_in": "r2SCAN", "place": "the interior of PtSi", "sort": "as an interstitial", "height_over_the_boundary_A": 7.3, "neighbours": "2 Pt at 1.73 to 1.74 Å", "counts_as_the_interface": false, "energy_eV": {"r2SCAN": 1.15, "HSE06": 1.22}}, {"relaxed_in": "r2SCAN", "place": "the interior of PtSi", "sort": "in place of Si", "height_over_the_boundary_A": 7.4, "neighbours": "2 Pt at 1.76 to 1.78 Å", "replaces_atom": 160, "moved_off_that_site_A": 1.0, "counts_as_the_interface": false, "energy_eV": {"r2SCAN": 0.73}}, {"relaxed_in": "r2SCAN", "place": "the interior of PtSi", "sort": "in place of Pt", "height_over_the_boundary_A": 8.7, "neighbours": "2 Si at 1.61 to 1.66 Å", "replaces_atom": 188, "moved_off_that_site_A": 1.0, "counts_as_the_interface": false, "energy_eV": {"r2SCAN": 0.78}}], "change_in_an_electrons_potential_energy": {"about": "In r²SCAN, with the dopant on that lowest site: the median over the other atoms in slices of 4 Å, against the deep atoms of Si.", "height_over_the_boundary_A": [-30, -27, -23, -18, -14, -10, -6, -2, 2, 6, 10, 14, 16], "eV": [0.0, 0.0, 0.0, 0.0, 0.0, 0.0, 0.0, 0.02, -0.03, -0.08, -0.12, -0.12, -0.12]}, "structures": {"about": "Cartesian positions in Å, both relaxed in r²SCAN. The doped one has the lowest site at the interface, and began from PET-MAD's relaxed structure. Atoms count from 1.", "cell": [[0.0, 6.6678, 0.0], [-11.5489, 0.0, 0.0], [0.0, 0.0, 61.2814]], "boundary_z": 38.18, "held_atoms": [1, 2, 8, 9, 15, 16, 22, 23, 29, 30, 36, 37, 43, 44, 45, 46, 47, 48, 179, 180, 181, 182, 183, 184, 185, 203, 204, 205, 206, 207, 208, 209], "clean": ["Si -3.852 2.207 7.995", "Si -1.927 3.318 8.755", "Si -1.927 3.312 11.110", "Si -0.002 4.423 11.896", "Si -0.003 4.419 14.253", "Si -9.627 5.529 15.039", "Si -9.627 5.525 17.397", "Si -5.777 5.540 7.995", "Si -3.852 6.652 8.755", "Si -3.852 6.646 11.109", "Si -1.927 1.089 11.896", "Si -1.927 1.085 14.253", "Si -0.003 2.195 15.039", "Si -0.003 2.191 17.397", "Si -0.002 2.207 7.995", "Si -9.627 3.318 8.755", "Si -9.627 3.312 11.110", "Si -7.702 4.423 11.896", "Si -7.702 4.419 14.253", "Si -5.777 5.529 15.039", "Si -5.777 5.525 17.396", "Si -1.927 5.540 7.995", "Si -0.002 6.652 8.755", "Si -0.002 6.646 11.110", "Si -9.627 1.089 11.896", "Si -9.627 1.085 14.253", "Si -7.702 2.195 15.039", "Si -7.702 2.191 17.397", "Si -7.702 2.207 7.995", "Si -5.777 3.318 8.755", "Si -5.777 3.312 11.109", "Si -3.852 4.423 11.896", "Si -3.852 4.419 14.253", "Si -1.927 5.529 15.039", "Si -1.928 5.524 17.397", "Si -9.627 5.540 7.995", "Si -7.702 6.652 8.755", "Si -7.702 6.646 11.109", "Si -5.777 1.089 11.896", "Si -5.777 1.085 14.253", "Si -3.852 2.195 15.040", "Si -3.852 2.191 17.397", "H -3.852 2.207 6.500", "H -5.777 5.540 6.500", "H -0.002 2.207 6.500", "H -1.927 5.540 6.500", "H -7.702 2.207 6.500", "H -9.627 5.540 6.500", "Si -7.702 6.635 18.183", "Si -7.702 6.631 20.540", "Si -5.777 1.074 21.326", "Si -5.777 1.070 23.684", "Si -3.851 2.179 24.472", "Si -3.851 2.175 26.831", "Si -1.925 3.284 27.621", "Si -1.924 3.279 29.981", "Si 0.004 4.394 30.771", "Si -11.539 4.393 33.133", "Si -9.615 5.519 33.952", "Si -9.627 3.301 18.183", "Si -9.627 3.297 20.540", "Si -7.703 4.408 21.327", "Si -7.704 4.404 23.685", "Si -5.777 5.514 24.467", "Si -5.777 5.509 26.823", "Si -3.851 6.616 27.610", "Si -3.850 6.608 29.966", "Si -1.942 1.057 30.776", "Si -1.953 1.049 33.141", "Si 0.000 2.147 33.860", "Si -3.852 6.635 18.182", "Si -3.853 6.630 20.540", "Si -1.928 1.072 21.326", "Si -1.929 1.067 23.684", "Si -0.005 2.177 24.469", "Si -0.006 2.171 26.826", "Si -9.632 3.282 27.608", "Si -9.634 3.276 29.962", "Si -7.717 4.388 30.742", "Si -7.726 4.386 33.095", "Si -5.800 5.490 33.830", "Si -5.777 3.302 18.183", "Si -5.777 3.298 20.541", "Si -3.852 4.407 21.327", "Si -3.851 4.403 23.685", "Si -1.926 5.512 24.473", "Si -1.924 5.507 26.831", "Si -0.005 6.621 27.628", "Si -0.005 6.619 29.991", "Si -9.616 1.056 30.761", "Si -9.601 1.056 33.121", "Si -7.660 2.169 33.891", "Si -0.003 6.635 18.183", "Si -0.003 6.630 20.540", "Si -9.628 1.073 21.326", "Si -9.628 1.068 23.683", "Si -7.704 2.179 24.467", "Si -7.705 2.174 26.823", "Si -5.781 3.285 27.606", "Si -5.785 3.281 29.960", "Si -3.858 4.380 30.748", "Si -3.864 4.368 33.101", "Si -1.943 5.473 33.883", "Si -1.927 3.301 18.183", "Si -1.927 3.296 20.541", "Si -0.003 4.407 21.327", "Si -0.002 4.402 23.685", "Si -9.629 5.514 24.474", "Si -9.629 5.510 26.834", "Si -7.700 6.620 27.612", "Si -7.696 6.616 29.969", "Si -5.766 1.061 30.747", "Si -5.752 1.060 33.101", "Si -3.867 2.178 33.982", "Si -9.608 5.521 36.344", "Si -7.639 -0.007 37.115", "Si -6.951 -0.052 39.418", "Si -0.013 2.095 36.195", "Si -9.594 3.217 36.851", "Si -9.608 3.187 39.135", "Si -5.817 5.487 36.163", "Si -3.903 6.565 36.942", "Si -4.335 6.084 39.184", "Si -7.605 2.176 36.253", "Si -5.792 3.370 37.217", "Si -5.982 4.201 39.527", "Si -1.959 5.430 36.228", "Si -0.075 6.554 37.040", "Si -0.489 6.509 39.362", "Si -3.883 2.185 36.387", "Si -1.878 3.214 37.075", "Si -1.465 3.092 39.383", "Pt -2.300 5.265 40.411", "Pt -11.103 1.701 40.481", "Pt -11.180 4.496 40.274", "Pt -1.723 0.755 42.190", "Si -10.027 6.392 41.382", "Si -0.925 4.777 42.452", "Si -3.075 2.366 40.935", "Pt -2.536 3.163 43.430", "Pt -11.073 6.275 43.600", "Pt -10.482 2.125 44.845", "Pt -1.793 5.397 45.136", "Si -9.821 4.526 44.544", "Si -1.192 2.918 45.481", "Si -3.062 0.546 44.104", "Si -0.095 2.467 42.759", "Pt -8.281 4.800 40.372", "Pt -5.227 1.336 40.470", "Pt -4.718 3.984 41.656", "Pt -7.609 0.552 41.910", "Si -3.901 6.458 41.647", "Si -6.941 4.788 42.402", "Si -8.968 2.427 41.285", "Pt -8.206 3.086 43.467", "Pt -5.358 6.225 43.523", "Pt -4.724 2.067 44.913", "Pt -7.555 5.384 45.150", "Si -4.067 4.538 44.557", "Si -6.956 2.919 45.561", "Si -8.841 0.473 44.016", "Si -5.951 2.148 42.805", "Pt -2.478 1.158 46.547", "Pt -11.125 4.328 46.629", "Pt -10.481 0.140 48.031", "Pt -1.800 3.454 48.199", "Si -9.838 2.607 47.628", "Si -1.174 0.973 48.625", "Si -3.079 5.241 47.151", "Si -0.178 0.328 45.985", "Pt -2.472 5.855 49.625", "Pt -11.104 2.452 49.676", "Pt -10.495 4.821 51.179", "Pt -1.780 1.503 51.172", "Si -9.821 0.681 50.695", "Si -1.231 5.729 51.818", "Si -3.085 3.313 50.243", "Si -0.193 5.005 49.117", "Pt -2.461 3.920 52.719", "Pt -11.122 0.528 52.673", "Pt -10.461 2.881 54.221", "Pt -1.799 6.273 54.267", "Si -9.849 5.413 53.706", "Si -1.187 3.741 54.781", "Si -3.072 1.388 53.234", "Si -0.204 3.002 52.306", "Pt -8.269 1.156 46.547", "Pt -5.337 4.373 46.639", "Pt -4.711 0.131 48.035", "Pt -7.574 3.476 48.182", "Si -4.054 2.616 47.614", "Si -6.973 0.978 48.618", "Si -8.885 5.240 47.133", "Si -5.983 0.302 45.994", "Pt -8.251 5.853 49.632", "Pt -5.331 2.438 49.654", "Pt -4.718 4.812 51.173", "Pt -7.555 1.508 51.166", "Si -4.046 0.677 50.688", "Si -7.005 5.729 51.817", "Si -8.861 3.320 50.239", "Si -5.976 5.006 49.134", "Pt -8.235 3.920 52.719", "Pt -5.348 0.528 52.673", "Pt -4.686 2.881 54.221", "Pt -7.574 6.273 54.267", "Si -4.074 5.413 53.706", "Si -6.962 3.741 54.781", "Si -8.847 1.388 53.234", "Si -5.978 3.001 52.304"], "doped": ["Si -3.852 2.207 7.966", "Si -1.927 3.318 8.726", "Si -1.927 3.302 11.081", "Si -0.002 4.411 11.869", "Si -0.002 4.398 14.226", "Si -9.626 5.507 15.013", "Si -9.627 5.494 17.371", "Si -5.777 5.540 7.966", "Si -3.852 6.652 8.725", "Si -3.852 6.636 11.081", "Si -1.927 1.077 11.869", "Si -1.927 1.064 14.226", "Si -0.002 2.173 15.013", "Si -0.003 2.160 17.371", "Si -0.002 2.207 7.966", "Si -9.626 3.318 8.726", "Si -9.626 3.302 11.081", "Si -7.701 4.411 11.868", "Si -7.702 4.398 14.226", "Si -5.777 5.507 15.013", "Si -5.777 5.494 17.371", "Si -1.927 5.540 7.966", "Si -0.002 6.652 8.725", "Si -0.002 6.636 11.081", "Si -9.626 1.077 11.869", "Si -9.626 1.064 14.226", "Si -7.702 2.174 15.013", "Si -7.702 2.161 17.371", "Si -7.702 2.207 7.966", "Si -5.777 3.318 8.725", "Si -5.777 3.302 11.081", "Si -3.852 4.411 11.868", "Si -3.852 4.398 14.226", "Si -1.927 5.507 15.013", "Si -1.928 5.494 17.371", "Si -9.626 5.540 7.966", "Si -7.702 6.652 8.725", "Si -7.702 6.636 11.081", "Si -5.777 1.077 11.868", "Si -5.777 1.064 14.226", "Si -3.852 2.173 15.013", "Si -3.852 2.160 17.371", "H -3.852 2.207 6.471", "H -5.777 5.540 6.471", "H -0.002 2.207 6.471", "H -1.927 5.540 6.471", "H -7.701 2.207 6.471", "H -9.626 5.540 6.471", "Si -7.702 6.603 18.158", "Si -7.702 6.591 20.516", "Si -5.777 1.032 21.303", "Si -5.777 1.020 23.661", "Si -3.852 2.128 24.450", "Si -3.851 2.114 26.809", "Si -1.924 3.221 27.597", "Si -1.923 3.207 29.957", "Si 0.001 4.324 30.750", "Si -11.545 4.316 33.112", "Si -9.623 5.438 33.926", "Si -9.627 3.269 18.158", "Si -9.627 3.256 20.516", "Si -7.703 4.366 21.303", "Si -7.704 4.354 23.662", "Si -5.777 5.462 24.446", "Si -5.777 5.450 26.803", "Si -3.850 6.554 27.591", "Si -3.849 6.537 29.948", "Si -1.943 0.986 30.758", "Si -1.955 0.972 33.125", "Si -0.005 2.072 33.847", "Si -3.852 6.603 18.158", "Si -3.853 6.590 20.516", "Si -1.928 1.031 21.303", "Si -1.928 1.017 23.661", "Si -0.004 2.126 24.446", "Si -0.005 2.112 26.803", "Si -9.631 3.223 27.588", "Si -9.634 3.210 29.944", "Si -7.715 4.324 30.719", "Si -7.723 4.317 33.071", "Si -5.788 5.405 33.812", "Si -5.777 3.270 18.158", "Si -5.777 3.257 20.517", "Si -3.852 4.365 21.304", "Si -3.851 4.352 23.662", "Si -1.926 5.461 24.450", "Si -1.925 5.447 26.809", "Si -0.006 6.560 27.605", "Si -0.008 6.550 29.970", "Si -9.620 0.987 30.740", "Si -9.608 0.979 33.099", "Si -7.664 2.098 33.851", "Si -0.003 6.603 18.158", "Si -0.003 6.590 20.516", "Si -9.627 1.031 21.302", "Si -9.628 1.018 23.660", "Si -7.703 2.129 24.445", "Si -7.704 2.117 26.802", "Si -5.780 3.225 27.587", "Si -5.782 3.212 29.943", "Si -3.853 4.307 30.731", "Si -3.857 4.284 33.086", "Si -1.944 5.399 33.876", "Si -1.927 3.269 18.158", "Si -1.927 3.256 20.517", "Si -0.002 4.365 21.304", "Si -0.002 4.352 23.662", "Si -9.628 5.463 24.452", "Si -9.629 5.452 26.813", "Si -7.700 6.561 27.590", "Si -7.696 6.551 29.947", "Si -5.764 0.990 30.730", "Si -5.751 0.979 33.087", "Si -3.867 2.092 33.978", "Si -9.612 5.435 36.313", "Si -7.616 -0.128 37.015", "Si -7.321 0.328 39.346", "Si -0.020 2.019 36.186", "Si -9.605 3.138 36.843", "Si -9.498 3.029 39.141", "Si -5.786 5.366 36.145", "Si -3.897 6.459 36.981", "Si -4.418 5.952 39.219", "Si -7.624 2.081 36.202", "Si -5.811 3.246 37.205", "Si -6.020 4.102 39.527", "Si -1.957 5.350 36.228", "Si -0.071 6.481 37.035", "Si -0.475 6.487 39.370", "Si -3.890 2.078 36.392", "Si -1.888 3.133 37.064", "Si -1.466 3.077 39.375", "Pt -2.283 5.222 40.457", "Pt -11.126 1.703 40.477", "Pt -11.137 4.475 40.233", "Pt -1.734 0.770 42.158", "Si -10.030 6.394 41.339", "Si -0.892 4.743 42.444", "Si -3.110 2.363 40.888", "Pt -2.534 3.144 43.457", "Pt -11.087 6.295 43.569", "Pt -10.482 2.114 44.895", "Pt -1.800 5.413 45.120", "Si -9.834 4.560 44.543", "Si -1.204 2.922 45.493", "Si -3.072 0.535 44.072", "Si -0.101 2.454 42.794", "Pt -8.275 4.826 40.252", "Pt -5.293 1.355 40.330", "Pt -4.744 3.918 41.724", "Pt -7.646 0.567 41.948", "Si -3.906 6.532 41.555", "Si -6.987 4.791 42.314", "Si -9.073 2.522 41.439", "Pt -8.211 3.133 43.530", "Pt -5.362 6.234 43.417", "Pt -4.720 2.029 44.938", "Pt -7.550 5.422 45.137", "Si -4.082 4.554 44.505", "Si -6.937 2.920 45.582", "Si -8.860 0.483 44.027", "Si -5.972 2.120 42.826", "Pt -2.476 1.153 46.570", "Pt -11.129 4.352 46.611", "Pt -10.482 0.133 48.053", "Pt -1.798 3.469 48.179", "Si -9.837 2.625 47.615", "Si -1.176 0.976 48.633", "Si -3.080 5.256 47.137", "Si -0.186 0.316 45.997", "Pt -2.475 5.859 49.636", "Pt -11.103 2.463 49.660", "Pt -10.498 4.815 51.183", "Pt -1.779 1.513 51.168", "Si -9.823 0.690 50.692", "Si -1.232 5.730 51.816", "Si -3.080 3.323 50.233", "Si -0.200 5.006 49.126", "Pt -2.461 3.920 52.719", "Pt -11.122 0.528 52.674", "Pt -10.461 2.881 54.221", "Pt -1.799 6.273 54.267", "Si -9.849 5.413 53.706", "Si -1.187 3.741 54.781", "Si -3.072 1.388 53.234", "Si -0.206 3.003 52.310", "Pt -8.269 1.153 46.574", "Pt -5.329 4.405 46.602", "Pt -4.709 0.131 48.060", "Pt -7.565 3.494 48.160", "Si -4.059 2.635 47.593", "Si -6.970 0.979 48.630", "Si -8.880 5.257 47.125", "Si -5.977 0.296 46.009", "Pt -8.251 5.852 49.647", "Pt -5.329 2.453 49.639", "Pt -4.718 4.808 51.177", "Pt -7.554 1.520 51.161", "Si -4.049 0.687 50.687", "Si -7.004 5.730 51.821", "Si -8.855 3.329 50.226", "Si -5.975 5.009 49.140", "Pt -8.235 3.920 52.719", "Pt -5.348 0.528 52.674", "Pt -4.686 2.881 54.221", "Pt -7.573 6.273 54.267", "Si -4.074 5.413 53.706", "Si -6.962 3.741 54.781", "Si -8.847 1.388 53.234", "Si -5.978 3.006 52.307", "H -8.346 1.568 39.102"]}, "notes_on_the_results": {"warnings": ["At the interface r²SCAN puts H 0.13 eV lower in place of Pt, so the main values aren't those of its lowest site.", "In r²SCAN the segregation energy from Si changes by −0.18 eV at the lower density, so the main value isn't a lone dopant's.", "Inside PtSi, r²SCAN puts H 0.42 eV lower in place of Si, so the main value from there isn't counted from its lowest site.", "In r²SCAN the segregation energy from PtSi changes by −0.20 eV at the lower density, so the main value isn't a lone dopant's."]}, "run_times": ["r²SCAN relaxation in our DFT code, 42 runs (210 to 211 atoms): 251 to 1,352 s each on 16 vCPUs (AMD EPYC, Intel Xeon).", "search of the dopant's sites with the learned potential PET-MAD (210 atoms): 905 s on 16 vCPUs (Intel Xeon).", "r²SCAN single point in our DFT code, 25 runs (2 to 211 atoms): 3 to 784 s each on 16 vCPUs (AMD EPYC).", "HSE06 single point in our DFT code, 5 runs (210 to 211 atoms): 323 to 615 s each on 32 vCPUs (AMD EPYC, Intel Xeon).", "HSE06 single point in our DFT code, 6 runs (2 to 211 atoms): 7 to 263 s each on 16 vCPUs (AMD EPYC, Intel Xeon).", "HSE06 single point in our DFT code (8 atoms): 89 s on 16 vCPUs (AMD EPYC).", "HSE06 single point in our DFT code, 3 runs (210 to 211 atoms): 1,379 to 2,842 s each on 60 vCPUs (AMD EPYC, Intel Xeon).", "r²SCAN relaxation in our DFT code, 4 runs (420 to 421 atoms): 625 to 1,073 s each on 32 vCPUs (AMD EPYC).", "r²SCAN single point in our DFT code, 4 runs (420 to 421 atoms): 412 to 637 s each on 32 vCPUs (AMD EPYC).", "r²SCAN band edges of a bulk crystal in our DFT code, 2 runs (2 atoms): 5 s each on 16 vCPUs (AMD EPYC).", "HSE06 band edges of a bulk crystal in our DFT code (2 atoms): 7 s on 16 vCPUs (AMD EPYC)."]}